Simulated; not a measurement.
{"formula": "EuCu2Si2", "space_group": "I4/mmm", "property": "plasma frequency and Fermi velocity", "method": {"name": "r²SCAN", "program": "The DFT code and BoltzTraP2 26.3.1", "known_error": "In our tests on 28 metals, its plasma frequencies missed the measured ones by 13% in the median and were mostly too high, most of all in the magnets Fe and FeSn, at 1.7 and 2.6 times the measured."}, "notes": ["BoltzTraP2 interpolated the bands from 3847 irreducible k-points. The sums over the Fermi surface are at 300 K, without spin–orbit coupling. The plasma frequency is Drude's, unscreened. All electrons are taken to have one mean free path λ, which isn't calculated. Correlations that make electrons heavier are left out.", "These are the figures of the magnetic order that is given, and can change much with that order.", "The remaining notes are on the crystal's structure and ground state.", "r²SCAN puts Eu's filled 4f levels too high, which narrows the gap of a compound of divalent Eu or closes it, and its volume can be 5% too small. It also binds trivalent Eu too weakly, by about 0.6 eV for each Eu atom beyond its usual error, in our test against measurement.", "r²SCAN can choose the wrong magnetic order in a metal."], "structure": {"cell": {"a": 4.083, "c": 9.853}, "sites": [["Eu", "2a", 0, 0, 0], ["Cu", "4d", 0, 0.5, 0.25], ["Si", "4e", 0, 0, 0.3782]], "relaxed_in": "r²SCAN", "starting_structure": "a calculated one from the Materials Project"}, "values": {"plasma_frequency_eV": 4.16, "rms_fermi_velocity_1e5_m_per_s": 4.32, "resistivity_times_mean_free_path_1e-16_ohm_m2": 13.3, "lowest_plasma_frequency_eV": 3.84, "highest_plasma_frequency_eV": 4.74, "resistivity_times_mean_free_path_along_best_axis_1e-16_ohm_m2": 9.46, "resistivity_times_mean_free_path_along_worst_axis_1e-16_ohm_m2": 16.7}, "ground_state": {"method": "r²SCAN", "program": "dft", "energy_above_hull_meV_per_atom": 0, "magnetic_order": "antiferromagnetic"}, "notes_on_the_results": {"notes": ["The plasma frequency is 3.84 eV in the ab plane and 4.74 along c, with a root mean square of 4.16. On their own k-mesh, these sums have 0.58 states per eV and atom at the Fermi level.", "The resistivity times λ is 16.7 × 10⁻¹⁶ Ω m² in the ab plane and 9.46 along c, with a harmonic mean of 13.3."]}, "run_times": {"this_property": ["r²SCAN single point with band energies, 17 runs (10 atoms, 576 k-points, spin-polarised): from 19 s (bands at 84 k-points) to 38 s (bands at 549 k-points) on 16 vCPUs (AMD EPYC), summing to 9.5 min.", "BoltzTraP2, band interpolation and Boltzmann transport, 4 runs (10 atoms, 20 bands): from 22 s (84 irreducible k-points) to 26 s (538 irreducible k-points) on 4 vCPUs (AMD EPYC), summing to 96 s.", "BoltzTraP2, band interpolation and Boltzmann transport (10 atoms, 20 bands, 3,847 irreducible k-points): 97 s on 32 vCPUs (AMD EPYC).", "Together these used 3.5 vCPU-hours."]}}